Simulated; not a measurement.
{"formula": "AgInGeSe4", "space_group": "I-4", "property": "phonon spectrum", "method": {"name": "harmonic phonons by finite displacements in r²SCAN+rVV10", "program": "The DFT code for the forces and phonopy 4.13 for the interpolation, with our own scripts for the force constants and sums", "known_error": "In our tests of r²SCAN on insulators without moments, the highest optical frequency at Γ, without any longitudinal shift, was typically 1.3% from the measured one (91 crystals) and the entropy at 298 K 1.2% (62), with nine in ten within about 6 and 4%, but one soft polar mode was 30% too low."}, "notes": ["The force constants are from frozen waves at 4 distinct wavevectors, on a superlattice that is at least 11 Å across.", "The LO–TO splitting is from Born charges and ε∞ found by perturbation theory with r²SCAN.", "The optical frequencies at Γ are without the shift of the longitudinal modes.", "The sums over the modes are given whether or not the crystal survives to each temperature, and leave out anharmonicity and thermal expansion.", "An instability between the calculated wavevectors could be missed, as could a weak one to a uniform strain.", "The Debye temperature is that of a Debye spectrum with the same mean frequency, and can lie far from the usual one, which rests on the sound waves.", "The dispersion's lines are in the reciprocal axes of the conventional cell, and run from Γ up to the wave that doubles the primitive cell. A point with * is interpolated, which is least sure for the lowest branches, and can make a real mode imaginary. At ζ = 0 the longitudinal modes have their shift for that direction.", "Wavevectors q are in the reciprocal axes of the conventional cell.", "The remaining notes are on the crystal's structure and ground state.", "r²SCAN+rVV10 puts Cu's and Ag's filled d levels too high, so such a compound's gap is typically 0.6 to 1.1 eV too narrow, and can close."], "structure": {"cell": {"a": 5.772, "c": 10.904}, "sites": [["Ag", "2a", 0, 0, 0], ["In", "2c", 0, 0.5, 0.25], ["Ge", "2b", 0, 0, 0.5], ["Se", "8g", 0.2012, 0.2572, 0.6324]], "relaxed_in": "r²SCAN+rVV10", "starting_structure": "a calculated one from the Materials Project"}, "values": {"has_imaginary_modes": false, "highest_frequency_cm-1": 290, "optical_frequencies_at_gamma_cm-1": [46, 46, 62, 97, 97, 100, 132, 140, 140, 159, 172, 191, 203, 209, 209, 264, 264, 277], "highest_longitudinal_frequency_at_gamma_cm-1": 289, "frequencies_at_zone_boundary_cm-1": {"q = (1/2, 0, 1/2)": [36, 44, 50, 57, 62, 65, 90, 96, 99, 125, 126, 144, 160, 173, 188, 198, 214, 218, 270, 273, 280], "q = (1/2, 1/2, 0)": [38, 42, 42, 44, 51, 56, 83, 91, 108, 138, 138, 139, 158, 180, 194, 194, 208, 218, 265, 277, 282], "q = (0, 0, 1)": [40, 40, 51, 51, 53, 77, 86, 86, 86, 133, 140, 140, 151, 177, 192, 206, 211, 211, 272, 272, 290]}, "dispersion_cm-1": {"(ζ, 0, 0)": {"ζ = 0": [0, 0, 0, 46, 47, 62, 97, 97, 100, 132, 140, 144, 159, 172, 191, 203, 209, 219, 264, 277, 277], "ζ = 1/4*": [27, 29, 42, 47, 52, 63, 89, 96, 102, 129, 131, 144, 162, 173, 188, 200, 212, 219, 267, 275, 278], "ζ = 1/2*": [38, 47, 49, 53, 62, 67, 85, 96, 102, 125, 127, 145, 161, 173, 187, 198, 214, 219, 271, 275, 278], "ζ = 3/4*": [41, 47, 51, 53, 55, 71, 82, 91, 98, 130, 133, 143, 156, 175, 189, 202, 213, 215, 271, 274, 284], "ζ = 1": [40, 40, 51, 51, 53, 77, 86, 86, 86, 133, 140, 140, 151, 177, 192, 206, 211, 211, 272, 272, 290]}, "(ζ, ζ, 0)": {"ζ = 0": [0, 0, 0, 46, 47, 62, 97, 97, 100, 132, 140, 144, 159, 172, 191, 203, 209, 219, 264, 277, 277], "ζ = 1/8*": [17, 22, 33, 46, 49, 63, 93, 95, 103, 130, 138, 142, 162, 172, 190, 201, 210, 219, 265, 276, 277], "ζ = 1/4*": [30, 39, 46, 48, 57, 62, 88, 90, 103, 125, 137, 141, 165, 173, 190, 198, 212, 219, 267, 275, 278], "ζ = 3/8*": [38, 44, 44, 47, 55, 58, 84, 90, 105, 130, 138, 141, 161, 177, 192, 196, 211, 218, 266, 276, 281], "ζ = 1/2": [38, 42, 42, 44, 51, 56, 83, 91, 108, 138, 138, 139, 158, 180, 194, 194, 208, 218, 265, 277, 282]}, "(0, 0, ζ)": {"ζ = 0": [0, 0, 0, 46, 46, 63, 97, 97, 107, 132, 140, 140, 162, 172, 202, 203, 209, 209, 264, 264, 289], "ζ = 1/4*": [15, 15, 25, 47, 47, 63, 95, 95, 104, 133, 140, 140, 160, 173, 200, 204, 210, 210, 265, 265, 289], "ζ = 1/2*": [28, 28, 45, 48, 48, 64, 91, 91, 96, 134, 140, 140, 156, 174, 197, 206, 211, 211, 268, 268, 290], "ζ = 3/4*": [37, 37, 50, 50, 53, 72, 88, 88, 89, 133, 140, 140, 153, 176, 194, 206, 211, 211, 271, 271, 290], "ζ = 1": [40, 40, 51, 51, 53, 77, 86, 86, 86, 133, 140, 140, 151, 177, 192, 206, 211, 211, 272, 272, 290]}}, "density_of_states": {"bin_width_cm-1": 20, "percent_of_modes": [0, 6, 18, 4, 10, 4, 10, 7, 7, 8, 11, 0, 0, 10, 4]}, "mean_frequency_cm-1": 141, "mean_frequency_by_element_cm-1": {"Ag": 76, "In": 121, "Ge": 201, "Se": 147}, "debye_temperature_of_the_mean_frequency_K": 270, "widest_gap_cm-1": 44, "branch_groups": [{"branches": 9, "range_cm-1": [0, 115], "kinetic_energy_percent": {"Se": 45, "Ag": 24, "In": 20, "Ge": 12}}, {"branches": 4, "range_cm-1": [125, 165], "kinetic_energy_percent": {"Se": 74, "Ag": 20}}, {"branches": 5, "range_cm-1": [172, 220], "kinetic_energy_percent": {"Se": 77, "In": 22}}, {"branches": 3, "range_cm-1": [264, 290], "kinetic_energy_percent": {"Ge": 61, "Se": 38}}], "zero_point_energy_meV_per_atom": 26.2, "vibrational_free_energy_meV_per_atom": {"50 K": 25, "100 K": 19, "200 K": -6, "298 K": -43, "600 K": -197, "1000 K": -462}, "vibrational_entropy_J_per_K_mol_atoms": {"50 K": 7.0, "100 K": 16.7, "200 K": 30.8, "298 K": 40.0, "600 K": 57.0, "1000 K": 69.6}, "isochoric_heat_capacity_J_per_K_mol_atoms": {"50 K": 10.2, "100 K": 17.6, "200 K": 22.5, "298 K": 23.8, "600 K": 24.6, "1000 K": 24.8}, "isochoric_specific_heat_at_298_K_J_per_g_K": 0.272, "mean_on_site_force_constant_N_per_m": {"Ag": 49, "In": 134, "Ge": 210, "Se": 123}, "rms_displacement_along_one_axis_at_298_K_Å": {"Ag": 0.156, "In": 0.121, "Ge": 0.104, "Se": 0.116}, "rms_displacement_along_one_axis_at_0_K_Å": {"Ag": 0.052, "In": 0.043, "Ge": 0.042, "Se": 0.045}, "rms_displacement_by_axis_at_298_K_Å": {"Ag": {"c": 0.162, "perpendicular to c": 0.153}, "In": {"c": 0.116, "perpendicular to c": 0.123}, "Ge": {"c": 0.104, "perpendicular to c": 0.105}, "Se": {"c": 0.119, "perpendicular to c": 0.114}}}, "ground_state": {"method": "r²SCAN+rVV10", "program": "dft", "energy_above_hull_meV_per_atom": 0, "magnetic_order": "none"}, "notes_on_the_results": {"notes": ["The zone's boundary is listed only where a wave doubles the cell. The softest mode there has 40% of its kinetic energy on Se, 32% on Ag and 20% on In. Ag moves furthest."]}, "run_times": {"this_property": ["r²SCAN+rVV10 single point, 13 runs (7 atoms, 128 k-points): 16 to 25 s each on 4 vCPUs (AMD EPYC), summing to 4.8 min.", "r²SCAN+rVV10 single point, 38 runs (14 atoms, 64 k-points): 11 to 20 s each on 16 vCPUs (AMD EPYC), summing to 9.9 min.", "r²SCAN DFPT permittivity and Born charges with their ground state (7 atoms, 128 k-points, 432-point k-mesh for the density and further k-points of its own for the field's response): 40 s on 16 vCPUs (AMD EPYC).", "phonopy, phonon spectrum and thermal properties from given force constants (7 atoms): 3 s on 4 vCPUs (AMD EPYC).", "phonopy, phonon density of states from given force constants (7 atoms): 2 s on 4 vCPUs (AMD EPYC).", "phonopy, phonon dispersion from given force constants (7 atoms): 2 s on 4 vCPUs (AMD EPYC).", "Together these used 3.1 vCPU-hours."]}}